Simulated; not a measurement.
{"formula": "Y4AsSe3", "space_group": "Pm-3m", "property": "pair of antisites", "of": {"defect": "As and Y on each other's sites", "charge": 0}, "method": {"name": "r²SCAN supercell, relaxed in a fixed cell", "program": "dft", "known_error": "It wasn't checked against measurement; in our tests larger cells changed it by up to 0.52 eV, and may change it by more where the two atoms aren't neighbours or leave their sites."}, "notes": ["An element's sites are numbered in the order in which the structure lists them."], "structure": {"cell": {"a": 5.772}, "sites": [["Y", "1a", 0, 0, 0], ["Y", "3c", 0, 0.5, 0.5], ["As", "1b", 0.5, 0.5, 0.5], ["Se", "3d", 0.5, 0, 0]], "relaxed_in": "r²SCAN", "starting_structure": "a calculated one from the Alexandria database"}, "values": {"energy_to_exchange_two_nearby_atoms_eV": null}, "ground_state": {"method": "r²SCAN", "program": "dft", "energy_above_hull_meV_per_atom": 4, "magnetic_order": "none"}, "notes_on_the_results": {"notes": ["Its energy isn't settled. One Se lies 6.5 Å away, about as far as the supercell reaches, yet its bond to one Y, which is 5.0 Å from the defect, goes from 2.89 to 3.19 Å. So the distortion may be that of the defect and its copies together, and a lone one's may differ. In a supercell of 48 atoms that repeats every 10.0 Å, the calculation gave 9.78 eV for the exchange of As–Y1 (5.00 Å). A lone swap's energy in this crystal may be very different, so nothing here counts as a value. A learned potential (PET-OMat) gave DFT its first guess. As–Y2 (2.89 Å) doesn't count, since on relaxing one of the two atoms goes back to its own site."]}, "run_times": {"this_property": ["The learned potential PET-OMat, relaxations of a supercell with an antisite pair, 2 runs (48 atoms): 55 s (2 defect positions) and 57 s (1 defect position) on 16 vCPUs (AMD EPYC).", "r²SCAN relaxation in a fixed cell, 7 runs (48 atoms, 18 k-points): from 42 s (6 steps) to 4.3 min (12 steps) on 16 vCPUs, summing to 15 min.", "r²SCAN single point, 2 runs (8 atoms): 4 s (108 k-points) and 38 s (864 k-points) on 4 vCPUs (AMD EPYC).", "r²SCAN single point, 2 runs (48 atoms, 144 k-points): 4.8 to 6.9 min each on 16 vCPUs (Intel Xeon).", "Together these used 7.7 vCPU-hours.", "Its runs, timed or not, include those on the perfect crystal."]}}